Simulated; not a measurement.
{"formula": "Cd2ScSbO6", "space_group": "R3", "property": "band gap under pressure", "method": {"name": "r²SCAN, from cells of slightly less and more volume with the shape and atoms relaxed, at 0 K", "program": "dft", "known_error": "In our tests of r²SCAN on nine mostly stiff crystals without moments, the gap's dE/d ln V was on average 1.0 eV from the measured one and its dE/dP 7 meV per GPa, though a soft crystal's error per GPa can be many times that."}, "notes": ["The slopes leave out spin–orbit coupling, which can change them.", "The remaining notes are on the crystal's structure and ground state.", "The gap in r²SCAN is typically 20 to 30% too narrow, by our tests."], "values": {"gap_slope_with_pressure_meV_per_GPa": 33.2, "gap_slope_with_log_volume_eV": -5.4, "least_direct_gap_slope_with_log_volume_eV": -5.4, "hydrostatic_bulk_modulus_GPa": 163}, "structure": {"cell": {"a": 5.494, "c": 13.991}, "sites": [["Cd", "3a", 0, 0, 0], ["Cd", "3a", 0, 0, 0.4973], ["Sc", "3a", 0, 0, 0.23], ["Sb", "3a", 0, 0, 0.7271], ["O", "9b", 0.0025, 0.3987, 0.4691], ["O", "9b", 0.0735, 0.7191, 0.3065]], "relaxed_in": "r²SCAN", "starting_structure": "a calculated one from the Alexandria database"}, "ground_state": {"method": "r²SCAN", "program": "dft", "energy_above_hull_meV_per_atom": 0, "band_gap_eV": 2.64, "band_gap_with_spin_orbit_eV": 2.63, "magnetic_order": "none"}, "notes_on_the_results": {"notes": ["With 2% less and more volume (steps of 0.02 in ln V), and the shape and atoms relaxed, the pressure changes by +3.40 and −3.12 GPa, which is a bulk modulus of 163 GPa. Each 1% of volume changes a by 0.22% and c by 0.56%.", "The r²SCAN gap changes by +108 meV when squeezed and by −108 meV when stretched, so dE/d ln V is −5.40 eV and dE/dP is 33.2 meV per GPa.", "The gap stays direct, so the least direct gap has nearly the same slope."]}, "run_times": {"this_property": ["r²SCAN relaxation in a fixed cell, 5 runs (10 atoms, 7×7×7 k-mesh): from 13 s (2 steps) to 29 s (5 steps) on 16 vCPUs (Intel Xeon), summing to 1.7 min.", "r²SCAN single point with band energies, 3 runs (10 atoms): from 16 s to 17 s (both of those: 98 k-points, bands at 46 k-points) on 4 vCPUs (Intel Xeon), summing to 49 s.", "Together these used 31 vCPU-minutes."]}}